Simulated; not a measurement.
{"formula": "YPd5Al2", "space_group": "I4/mmm", "property": "electric field gradients and quadrupole couplings", "method": {"name": "r²SCAN", "program": "dft", "known_error": "In our tests on 74 crystals, 83 quadrupole couplings of various elements lay typically 10% from the measured ones, and within 25% four times in five, though small ones can be far off."}, "notes": ["The gradients are for atoms at rest. Vzz is the tensor's principal value of largest size. A coupling is the size of eQVzz/h, for the isotope's tabulated quadrupole moment Q (Stone, IAEA, INDC(NDS)-0833, 2021). A site's number counts its element's sites in the structure's order."], "caution": "Some of these results are doubtful; see the notes after them.", "values": {"sites": {"Y": {"Vzz_1e21_V_per_m2": -2.07, "asymmetry": 0.0}, "Pd1": {"Vzz_1e21_V_per_m2": null}, "Pd2": {"Vzz_1e21_V_per_m2": null}, "Al": {"Vzz_1e21_V_per_m2": -0.64, "asymmetry": 0.0, "Vzz_axis": "along c", "isotope": "27Al", "quadrupole_coupling_size_MHz": 2.26, "highest_NQR_line_MHz": 0.677}}}, "structure": {"cell": {"a": 4.111, "c": 14.867}, "sites": [["Y", "2a", 0, 0, 0], ["Pd", "2b", 0, 0, 0.5], ["Pd", "8g", 0, 0.5, 0.1448], ["Al", "4e", 0, 0, 0.2533]], "relaxed_in": "r²SCAN", "starting_structure": "a calculated one from the Materials Project"}, "ground_state": {"method": "r²SCAN", "program": "dft", "energy_above_hull_meV_per_atom": 0, "magnetic_order": "none"}, "notes_on_the_results": {"notes": ["In 10²¹ V/m², Vzz comes out as −13.8 (asymmetry 0.00) at Pd1 and −4.1 (asymmetry 0.16) at Pd2. That isn't given as a value, since it's what is left of large parts that cancel, on which our codes have disagreed.", "By Löwdin's projections, Al's p orbital along the axis of Vzz holds 0.86 electrons, and the two across it 0.72 each on average. These counts move charge from anions to cations, so they compare only between sites with like neighbours, and to about 0.03 electron. So small an imbalance says little about the gradient.", "At Y, a coarser mesh of k-points may change the gradient by up to a quarter, or by 0.04 × 10²¹ V/m² where it is small."]}, "run_times": {"this_property": ["r²SCAN single point with electric field gradients (8 atoms, 3,087 k-points): 10 s on 16 vCPUs (Intel Xeon).", "r²SCAN single point with electric field gradients (8 atoms, 1,728 k-points): 14 s on 4 vCPUs (AMD EPYC).", "r²SCAN single point (8 atoms, 800 k-points): 10 s on 4 vCPUs (AMD EPYC).", "Together these used 4.3 vCPU-minutes."]}}